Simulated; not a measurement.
{"formula": "Nb2Mn3Ru", "space_group": "P6_3/mmc", "property": "relaxed structure and formation energy", "method": {"name": "r²SCAN", "program": "dft", "known_error": "On magnetic metals in our tests, it missed measured formation enthalpies by 0.08 eV per atom and volumes by 2% on average. Its competing phases and elements may have used any of our builds. Put on one zero, their energies agreed within 0.13 meV per atom in nine of ten, but about one magnetic run in fifty ended in another state."}, "notes": ["A learned potential took the relaxation's first steps, and DFT finished it. No distortion of lower symmetry was looked for, except any that an order of spins or orbitals brings, so the crystal may be unstable against one.", "The hull is built from a list of measured and predicted phases of these elements, in the same method. Most of those were relaxed by a learned potential and then loosely by DFT, which in a few left the potential's cell as it was.", "In our tests the cohesive energies of 22 transition metals missed by 0.4 eV per atom on average, and a compound carries its elements' errors in proportion.", "The states at the Fermi level are averaged over about 0.1 eV.", "The formation energy is relative to bcc Nb, antiferromagnetic δ-Mn (lower in r²SCAN than its usual form) and hcp Ru.", "Our list of phases has no other structure of this formula, so none was compared.", "A non-collinear magnetic order, of which none was calculated, may be lower.", "r²SCAN can give a metal moments that are too large, or that the real one lacks, and can choose the wrong order.", "r²SCAN's large moments on Mn made several metals' volumes over 5% too large in our tests."], "caution": "Some of these results are doubtful; see the notes after them.", "values": {"formation_energy_eV_per_atom": -0.147, "energy_above_hull_meV_per_atom": 0, "cohesive_energy_eV_per_atom": 4.96, "band_gap_eV": 0.0, "states_at_fermi_level_per_eV_per_atom": 0.81, "unenhanced_sommerfeld_coefficient_mJ_per_K2_per_mol_of_atoms": 1.9, "density_g_per_cm3": 8.46, "volume_Å3_per_atom": 14.78, "magnetic_order": "antiferromagnetic", "kind_of_order_is_decided_in_this_method": true, "net_moment_μB_per_formula_unit": 0.0, "dimensions_of_bonding": 3, "is_polar": false, "nearest_neighbours_Å": {"Mn–Mn": 2.43, "Mn–Ru": 2.53, "Nb–Mn": 2.92}, "neighbours": {"Nb": "9 Mn (6 at 2.92 and 3 at 2.95 Å), 3 Ru at 2.93 Å and 4 Nb (1 at 3.04 and 3 at 3.07 Å)", "Mn": "4 Mn (2 at 2.43 and 2 at 2.56 Å), 2 Ru at 2.53 Å and 6 Nb (4 at 2.92 and 2 at 2.95 Å) [icosahedron]", "Ru": "6 Mn at 2.53 Å and 6 Nb at 2.93 Å [icosahedron]"}, "lowest_mixture_of_other_formulas": [{"formula": "Nb3Ru", "space_group": "P4/mmm", "share_of_atoms": 0.444, "formation_energy_eV_per_atom": -0.247, "structure_is_from": "OQMD"}, {"formula": "Mn", "share_of_atoms": 0.333}, {"formula": "Mn3Ru", "space_group": "P4/mmm", "share_of_atoms": 0.222, "formation_energy_eV_per_atom": -0.151, "structure_is_from": "our own calculations"}], "energy_above_that_mixture_meV_per_atom": -4}, "structure": {"cell": {"a": 4.992, "c": 8.219}, "sites": [["Nb", "4f", "1/3", "2/3", 0.0651], ["Mn", "6h", 0.8291, 0.6582, 0.25], ["Ru", "2a", 0, 0, 0]], "relaxed_in": "r²SCAN", "before_relaxation": {"source": "a calculated one, made by putting other elements into a structure from the Materials Project or the Crystallography Open Database and relaxing it with the learned potential PET-OMat", "space_group": "P6_3/mmc", "cell": {"a": 4.815, "c": 8.249}, "sites": [["Nb", "4f", "1/3", "2/3", 0.07], ["Mn", "6h", 0.823, 0.646, 0.25], ["Ru", "2a", 0, 0, 0]]}}, "notes_on_the_results": {"notes": ["The relaxed crystal is itself among the listed phases, one from OQMD.", "In its magnetic order, a distortion strains the crystal by up to 1.1% and shifts atoms by up to 0.09 Å, which is averaged out in the structure that is given."]}, "run_times": {"relaxation_and_ground_state": ["r²SCAN single point, 2 runs (12 atoms, spin-polarised): 12 s (75 k-points) and 27 s (320 k-points, light settings) on 4 vCPUs.", "r²SCAN relaxation, 2 runs (12 atoms, 320 k-points, spin-polarised): 47 s (6 steps) and 78 s (9 steps) on 4 vCPUs (Intel Xeon 6975P-C).", "r²SCAN relaxation, 4 runs (24 atoms, spin-polarised, 7 steps): from 36 s (120 k-points) to 80 s (128 k-points) on 16 vCPUs, summing to 4.0 min.", "r²SCAN relaxation (24 atoms, 120 k-points, spin-polarised, 7 steps): 6 s on one H100 GPU.", "r²SCAN single point, 19 runs: from 13 s (12 atoms, 320 k-points, spin-polarised, light settings) to 6.2 min (24 atoms, 160 k-points, spin-polarised, light settings) on 4 vCPUs, summing to 31 min.", "r²SCAN single point, 3 runs (24 atoms, spin-polarised): from 30 s (160 k-points, light settings) to 64 s (250 k-points) on 16 vCPUs (Intel Xeon), summing to 2.4 min.", "r²SCAN single point with band energies (24 atoms, 250 k-points, bands at 203 k-points, spin-polarised): 78 s on 16 vCPUs (AMD EPYC).", "Together these used 4.3 vCPU-hours and 6 s of an H100."]}}